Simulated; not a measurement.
{"formula": "MgV8(PO4)12", "space_group": "P1", "property": "relaxed structure and formation energy", "method": {"name": "r²SCAN+U (U = 1 eV on V)", "program": "dft", "known_error": "On oxides and halides with a U in our tests, it missed measured formation enthalpies by 0.03 eV per atom and volumes by 1% on average. Its competing phases and elements may have used any of our builds. Put on one zero, their energies agreed within 0.13 meV per atom in nine of ten, but about one magnetic run in fifty ended in another state."}, "notes": ["The hull is built from a list of measured and predicted phases of these elements, in the same method. Most of those were relaxed by a learned potential and then loosely by DFT, which in a few left the potential's cell as it was.", "The energies of the metals with a U, and of O₂, F₂ and Cl₂, each have a shift that is fitted to measured formation enthalpies.", "A label such as V1 counts that element's sites, in the structure's order.", "The formation energy is relative to hcp Mg, V's fitted energy, black P (measured enthalpies usually start from red P or else from white P, which lies higher) and O₂'s fitted energy.", "Our list of phases has no other structure of this formula, so none was compared.", "The relaxed crystal is itself among the listed phases, one from the Materials Project.", "In our tests on six oxides and oxyhalides of Ti or V with one d electron, the gap in r²SCAN with a U was 0.1 to 0.7 eV too narrow in three, but about 0.8 too wide in the three whose measured gaps are only 0.1 to 0.2 eV.", "r²SCAN+U can choose the wrong magnetic order, or give one to a crystal that really has none.", "A U can give moments to a compound with one d electron that really has none, as it does the metal SrVO₃, and VO₂, whose ions really pair."], "caution": "Some of these results are doubtful; see the notes after them.", "values": {"formation_energy_eV_per_atom": -2.462, "energy_above_hull_meV_per_atom": 25, "band_gap_eV": 0.77, "gap_is_direct": true, "least_direct_gap_eV": 0.77, "density_g_per_cm3": 3.15, "volume_Å3_per_atom": 12.02, "magnetic_order": "ferromagnetic", "kind_of_order_is_decided_in_this_method": false, "net_moment_μB_per_formula_unit": 6.0, "dimensions_of_bonding": 3, "is_polar": true, "nearest_neighbours_Å": {"P–O": 1.49, "V–O": 1.78, "Mg–O": 2.01}, "neighbours": {"Mg": "6 O at 2.01 to 2.34 Å", "V1, V2, V3, V4, V5 and V6": "6 O at 1.78 to 2.07 Å [VO₆ octahedron, uneven bonds, angles 77 to 100°]", "V7 and V8": "6 O at 1.79 to 1.94 Å [VO₆ octahedron, angles 87 to 94°]", "P1, P2, P3, P4, P5, P6, P7, P8, P9, P10, P11 and P12": "4 O at 1.49 to 1.56 Å", "O1, O2, O3, O4, O6, O7, O8, O9, O10, O12, O13, O14, O15, O16, O18, O19, O20, O22, O23, O24, O25, O26, O27, O28, O29, O30, O31, O32, O33, O34, O35, O36, O37, O38, O41, O42, O43, O44, O47 and O48": "1 P at 1.49 to 1.56 Å and 1 V at 1.78 to 1.98 Å (P–O–V 137 to 166°)", "O5, O11, O39, O45 and O46": "1 P at 1.54 to 1.55 Å, 1 Mg at 2.01 to 2.09 Å and 1 V at 1.99 to 2.07 Å", "O17 and O21": "1 P at 1.50 to 1.51 Å and 1 V at 2.00 Å (P–O–V 136 to 139°)", "O40": "1 P at 1.54 Å, 1 V at 2.04 Å (P–O–V 142°) and 1 Mg at 2.34 Å"}, "shortest_distances_of_other_pairs_Å": {"Mg–P": 2.61, "Mg–V": 2.78}, "lowest_mixture_of_other_formulas": [{"formula": "VP2O7", "space_group": "P-1", "share_of_atoms": 0.58, "formation_energy_eV_per_atom": -2.462, "structure_is_from": "Alexandria"}, {"formula": "Mg(VO)2(PO4)2", "space_group": "P2_1/c", "share_of_atoms": 0.217, "formation_energy_eV_per_atom": -2.638, "structure_is_by_analogy": true}, {"formula": "VO(PO4)", "space_group": "P4/n", "share_of_atoms": 0.203, "formation_energy_eV_per_atom": -2.397, "structure_is_from": "the Materials Project"}], "energy_above_that_mixture_meV_per_atom": 25}, "structure": {"cell": {"a": 8.367, "b": 8.48, "c": 11.688, "alpha": 90.44, "beta": 89.94, "gamma": 90.15}, "sites": [["Mg", "1a", -0.0244, -0.0057, -0.023], ["V", "1a", 0.158, 0.7507, 0.6348], ["V", "1a", 0.165, 0.6823, 0.1356], ["V", "1a", 0.1662, 0.2513, 0.3712], ["V", "1a", 0.1719, 0.2071, 0.8635], ["V", "1a", 0.6545, 0.1916, 0.1411], ["V", "1a", 0.6579, 0.6866, 0.8749], ["V", "1a", 0.6571, 0.75, 0.3792], ["V", "1a", 0.6652, 0.2472, 0.6358], ["P", "1a", 0.0156, 0.6036, 0.398], ["P", "1a", 0.0217, 0.3282, 0.114], ["P", "1a", 0.2963, 0.8286, 0.8978], ["P", "1a", 0.3099, 0.1016, 0.6046], ["P", "1a", 0.3817, 0.9683, 0.2474], ["P", "1a", 0.4428, 0.4712, 0.2635], ["P", "1a", 0.5211, 0.6047, 0.6144], ["P", "1a", 0.5257, 0.333, 0.9008], ["P", "1a", 0.7974, 0.8252, 0.1122], ["P", "1a", 0.8017, 0.1046, 0.3969], ["P", "1a", 0.878, 0.9721, 0.7471], ["P", "1a", 0.9389, 0.4717, 0.7608], ["O", "1a", 0.0044, 0.5888, 0.6769], ["O", "1a", 0.0329, 0.4267, 0.4143], ["O", "1a", 0.0593, 0.4949, 0.0778], ["O", "1a", 0.0606, 0.6546, 0.2775], ["O", "1a", 0.0549, 0.2122, 0.0146], ["O", "1a", 0.083, 0.3876, 0.819], ["O", "1a", 0.1163, 0.7009, 0.4839], ["O", "1a", 0.1267, 0.2821, 0.2154], ["O", "1a", 0.2049, 0.1983, 0.5236], ["O", "1a", 0.2126, 0.7752, 0.7866], ["O", "1a", 0.2173, 0.9872, 0.9309], ["O", "1a", 0.2503, 0.7093, 0.991], ["O", "1a", 0.2475, 0.8818, 0.1857], ["O", "1a", 0.2703, 0.151, 0.7269], ["O", "1a", 0.2944, 0.9246, 0.5883], ["O", "1a", 0.3148, 0.0875, 0.3309], ["O", "1a", 0.3425, 0.6005, 0.6295], ["O", "1a", 0.3418, 0.4002, 0.3584], ["O", "1a", 0.3526, 0.2835, 0.9302], ["O", "1a", 0.3485, 0.5873, 0.1915], ["O", "1a", 0.4757, 0.839, 0.8835], ["O", "1a", 0.4848, 0.854, 0.3198], ["O", "1a", 0.4859, 0.1475, 0.5812], ["O", "1a", 0.4891, 0.043, 0.1543], ["O", "1a", 0.5152, 0.3549, 0.1781], ["O", "1a", 0.5272, 0.5128, 0.9136], ["O", "1a", 0.5629, 0.2888, 0.7761], ["O", "1a", 0.5653, 0.7194, 0.516], ["O", "1a", 0.5879, 0.4425, 0.5822], ["O", "1a", 0.5813, 0.5616, 0.3222], ["O", "1a", 0.6117, 0.6682, 0.7198], ["O", "1a", 0.6362, 0.2426, 0.9801], ["O", "1a", 0.6961, 0.725, 0.0288], ["O", "1a", 0.6923, 0.1588, 0.3023], ["O", "1a", 0.7336, 0.053, 0.6921], ["O", "1a", 0.7512, 0.9364, 0.4316], ["O", "1a", 0.7683, 0.2126, 0.5025], ["O", "1a", 0.7615, 0.7862, 0.2337], ["O", "1a", 0.7808, 0.0025, 0.0834], ["O", "1a", 0.8217, 0.8585, 0.8415], ["O", "1a", 0.8467, 0.3444, 0.693], ["O", "1a", 0.8394, 0.6441, 0.4215], ["O", "1a", 0.8347, 0.5395, 0.8555], ["O", "1a", 0.8439, 0.3104, 0.145], ["O", "1a", 0.9717, 0.0949, 0.8192], ["O", "1a", 0.975, 0.802, 0.0797], ["O", "1a", 0.978, 0.1099, 0.3685], ["O", "1a", 0.9818, 0.9002, 0.6539]], "relaxed_in": "r²SCAN+U (U = 1 eV on V)", "before_relaxation": {"source": "a calculated one from the Materials Project", "space_group": "P1", "cell": {"a": 8.526, "b": 8.623, "c": 11.907, "alpha": 89.99, "beta": 89.71, "gamma": 89.96}, "sites": [["Mg", "1a", 0, 0, 0], ["V", "1a", 0.1583, 0.7523, 0.6372], ["V", "1a", 0.1656, 0.682, 0.1386], ["V", "1a", 0.1672, 0.2533, 0.3727], ["V", "1a", 0.1714, 0.2024, 0.8635], ["V", "1a", 0.6565, 0.1894, 0.1404], ["V", "1a", 0.6568, 0.6849, 0.8722], ["V", "1a", 0.6582, 0.7492, 0.3755], ["V", "1a", 0.6622, 0.2502, 0.6346], ["P", "1a", 0.0165, 0.6057, 0.4006], ["P", "1a", 0.0211, 0.3319, 0.1151], ["P", "1a", 0.298, 0.8275, 0.899], ["P", "1a", 0.3101, 0.0996, 0.6053], ["P", "1a", 0.3818, 0.9682, 0.2474], ["P", "1a", 0.4452, 0.471, 0.2604], ["P", "1a", 0.5175, 0.6018, 0.6115], ["P", "1a", 0.5246, 0.3304, 0.899], ["P", "1a", 0.7962, 0.8239, 0.1114], ["P", "1a", 0.8028, 0.1028, 0.3981], ["P", "1a", 0.876, 0.9694, 0.7527], ["P", "1a", 0.9347, 0.4723, 0.7599], ["O", "1a", 0.0125, 0.5879, 0.6824], ["O", "1a", 0.0384, 0.4313, 0.4192], ["O", "1a", 0.06, 0.4975, 0.0813], ["O", "1a", 0.067, 0.6572, 0.282], ["O", "1a", 0.0684, 0.2173, 0.0196], ["O", "1a", 0.0685, 0.3721, 0.8151], ["O", "1a", 0.1069, 0.706, 0.487], ["O", "1a", 0.1129, 0.2836, 0.2204], ["O", "1a", 0.2152, 0.2018, 0.523], ["O", "1a", 0.2156, 0.7815, 0.7883], ["O", "1a", 0.2296, 0.9895, 0.9342], ["O", "1a", 0.2475, 0.7097, 0.9901], ["O", "1a", 0.2518, 0.8827, 0.1834], ["O", "1a", 0.2623, 0.1458, 0.7251], ["O", "1a", 0.2894, 0.9258, 0.5857], ["O", "1a", 0.3108, 0.0873, 0.3266], ["O", "1a", 0.34, 0.605, 0.6263], ["O", "1a", 0.3434, 0.3989, 0.3532], ["O", "1a", 0.3493, 0.295, 0.9237], ["O", "1a", 0.3516, 0.5855, 0.1878], ["O", "1a", 0.4755, 0.8303, 0.8848], ["O", "1a", 0.482, 0.8551, 0.3201], ["O", "1a", 0.4867, 0.1373, 0.5884], ["O", "1a", 0.4919, 0.0433, 0.157], ["O", "1a", 0.5192, 0.3553, 0.1776], ["O", "1a", 0.5407, 0.5091, 0.9148], ["O", "1a", 0.5619, 0.2897, 0.7762], ["O", "1a", 0.5657, 0.712, 0.5121], ["O", "1a", 0.5713, 0.4353, 0.5783], ["O", "1a", 0.5804, 0.562, 0.3179], ["O", "1a", 0.6106, 0.6547, 0.7135], ["O", "1a", 0.6261, 0.235, 0.9789], ["O", "1a", 0.6952, 0.7271, 0.0333], ["O", "1a", 0.7048, 0.1594, 0.2996], ["O", "1a", 0.7446, 0.0643, 0.6971], ["O", "1a", 0.7495, 0.9362, 0.4307], ["O", "1a", 0.7593, 0.2102, 0.5007], ["O", "1a", 0.7613, 0.79, 0.234], ["O", "1a", 0.7874, 0.0026, 0.0845], ["O", "1a", 0.7971, 0.8477, 0.8314], ["O", "1a", 0.8379, 0.3589, 0.6868], ["O", "1a", 0.8394, 0.6408, 0.4178], ["O", "1a", 0.8396, 0.5407, 0.8569], ["O", "1a", 0.8428, 0.3126, 0.1345], ["O", "1a", 0.9696, 0.0715, 0.8375], ["O", "1a", 0.9758, 0.8007, 0.0845], ["O", "1a", 0.9796, 0.1097, 0.3795], ["O", "1a", 0.9818, 0.9013, 0.6615]]}}, "notes_on_the_results": {"notes": ["DFT reaches this structure both by itself and after a learned potential has taken the relaxation's first steps. No distortion of lower symmetry was looked for, except any that an order of spins or orbitals brings, so the crystal may be unstable against one.", "Through its 6 O, Mg shares a face with 1 V, edges with 2 P, and corners with 3 V and 2 P. Through its 6 O, each V shares a face with 0 to 1 Mg, and corners with 0 to 1 Mg and 6 P. Through its 4 O, each P shares an edge with 0 to 1 Mg, and corners with 0 to 1 Mg and 4 V.", "The magnetic order is undecided, since the lowest states are too close to rank with confidence.", "The gap depends on the order: in r²SCAN+U and on the same k-points, another state, with opposed spins and no net moment, has a gap that is 0.06 eV wider.", "Occupations of the d shells' natural orbitals, out of 1 for each spin, with U = 1 eV on V: V1, majority 0.98, 0.33, 0.26, 0.24, 0.22 and minority 0.28, 0.26, 0.18, 0.17, 0.10; V2, majority 0.97, 0.31, 0.28, 0.24, 0.22 and minority 0.28, 0.26, 0.18, 0.17, 0.11; V3, majority 0.97, 0.33, 0.28, 0.24, 0.20 and minority 0.28, 0.26, 0.18, 0.16, 0.11; V4, majority 0.97, 0.32, 0.29, 0.24, 0.23 and minority 0.28, 0.27, 0.19, 0.18, 0.12. Other sites are left out.", "The electrons with a U may settle in several states, and this is the lowest that a search found in this cell.", "The band gap is direct, at the zone-boundary point k = (0, 0, 0.5). Both edges of the gap belong to the majority spin. The conduction bands are as low at the zone-boundary point k = (0.5, −0.5, 0), to within 0.01 eV. Here k is in the reciprocal axes of the conventional cell."]}, "run_times": {"relaxation_and_ground_state": ["The learned potential PET-OMat, first guess at the structure, which DFT may not use (69 atoms): 63 s on 4 vCPUs (AMD EPYC).", "r²SCAN+U single point, 116 runs: from 17 s (69 atoms, 8 k-points, spin-polarised, light settings) to 12 min (138 atoms, 12 k-points, spin-polarised, light settings) on 16 vCPUs, summing to 5.8 h.", "r²SCAN+U single point, 2 runs (spin-polarised): 17 s (69 atoms, 64 k-points) and 19 s (138 atoms, 32 k-points) on one H100 GPU.", "r²SCAN+U single point, 2 runs (69 atoms, 8 k-points, spin-polarised, light settings): 59 s to 2.1 min each on 4 vCPUs.", "r²SCAN+U search for the lowest filling of the orbitals, 3 runs (69 atoms, 4 k-points, spin-polarised, light settings): 76 s to 6.1 min each on 16 vCPUs, summing to 13 min.", "r²SCAN+U search for the lowest filling of the orbitals (69 atoms, 4 k-points, spin-polarised, light settings): 3.4 min on 4 vCPUs (Intel Xeon 6975P-C).", "r²SCAN+U relaxation, 4 runs (69 atoms, spin-polarised): from 2.6 min (24 k-points, 9 steps) to 9.7 min (24 k-points, 10 steps) on 16 vCPUs, summing to 18 min.", "r²SCAN+U single point with band energies, 2 runs (69 atoms, 64 k-points, spin-polarised): 4.9 min (bands at 46 k-points) and 5.3 min (bands at 124 k-points) on 16 vCPUs.", "Together these used 104 vCPU-hours and 35 s of an H100."]}}